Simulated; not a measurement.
{"formula": "La3Cu4P4F2", "space_group": "I4/mmm", "property": "electric field gradients and quadrupole couplings", "method": {"name": "r²SCAN", "program": "dft", "known_error": "In our tests on 74 crystals, 83 quadrupole couplings of various elements lay typically 10% from the measured ones, and within 25% four times in five, though small ones can be far off."}, "notes": ["The gradients are for atoms at rest. Vzz is the tensor's principal value of largest size. A coupling is the size of eQVzz/h, for the isotope's tabulated quadrupole moment Q (Stone, IAEA, INDC(NDS)-0833, 2021). A site's number counts its element's sites in the structure's order."], "caution": "Some of these results are doubtful; see the notes after them.", "values": {"sites": {"La1": {"Vzz_1e21_V_per_m2": 2.65, "asymmetry": 0.0, "isotope": "139La", "quadrupole_coupling_size_MHz": 13.2, "highest_NQR_line_MHz": 2.83}, "La2": {"Vzz_1e21_V_per_m2": 1.64, "asymmetry": 0.0, "isotope": "139La", "quadrupole_coupling_size_MHz": 8.16, "highest_NQR_line_MHz": 1.75}, "Cu": {"Vzz_1e21_V_per_m2": -0.58, "asymmetry": 0.29, "Vzz_axis": "at right angles to c", "isotope": "63Cu", "quadrupole_coupling_size_MHz": 3.08, "highest_NQR_line_MHz": 1.56}, "P1": {"Vzz_1e21_V_per_m2": 1.02, "asymmetry": 0.0}, "P2": {"Vzz_1e21_V_per_m2": 3.99, "asymmetry": 0.0}, "F": {"Vzz_1e21_V_per_m2": 1.77, "asymmetry": 0.0}}}, "structure": {"cell": {"a": 3.919, "c": 28.331}, "sites": [["La", "2a", 0, 0, 0], ["La", "4e", 0, 0, 0.3084], ["Cu", "8g", 0, 0.5, 0.0989], ["P", "4e", 0, 0, 0.1481], ["P", "4e", 0, 0, 0.4465], ["F", "4d", 0, 0.5, 0.25]], "relaxed_in": "r²SCAN", "starting_structure": "a guess, made by putting other elements into another crystal's structure, and relaxing or resizing it with learned potentials"}, "ground_state": {"method": "r²SCAN", "program": "dft", "energy_above_hull_meV_per_atom": 5, "magnetic_order": "none"}, "notes_on_the_results": {"notes": ["At Cu, a coarser mesh of k-points changes the gradient by 16%.", "By Löwdin's projections, Cu's d orbitals hold 9.70 electrons, and dxy + dx²−y² − (dxz + dyz)/2 − dz² is +0.01, with z along the axis of Vzz. These counts move charge from anions to cations, so they compare only between sites with like neighbours, and to about 0.03 electron. A positive imbalance makes Vzz more positive, but uneven p orbitals, which aren't counted, often outweigh it.", "At La1, La2, P1, P2 and F, a coarser mesh of k-points may change the gradient by up to a quarter, or by 0.04 × 10²¹ V/m² where it is small."]}, "run_times": {"this_property": ["r²SCAN single point with electric field gradients (13 atoms, 1,024 k-points): 16 s on 16 vCPUs (AMD EPYC).", "r²SCAN single point with electric field gradients (13 atoms, 400 k-points): 20 s on 4 vCPUs (AMD EPYC).", "r²SCAN single point (13 atoms, 400 k-points): 35 s on 4 vCPUs (AMD EPYC).", "Together these used 7.9 vCPU-minutes."]}}